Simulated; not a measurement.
{"formula": "SrZrSb", "space_group": "P4/nmm", "property": "plasma frequency and Fermi velocity", "method": {"name": "r²SCAN+rVV10", "program": "The DFT code and BoltzTraP2 26.3.1", "known_error": "In our tests on 28 metals, its plasma frequencies missed the measured ones by 13% in the median and were mostly too high, most of all in the magnets Fe and FeSn, at 1.7 and 2.6 times the measured."}, "notes": ["BoltzTraP2 interpolated the bands from 1220 irreducible k-points. The sums over the Fermi surface are at 300 K, without spin–orbit coupling. The plasma frequency is Drude's, unscreened. All electrons are taken to have one mean free path λ, which isn't calculated. Correlations that make electrons heavier are left out.", "These are the figures of the magnetic order that is given, and can change much with that order."], "caution": "The crystal's structure or ground state is in some doubt; see the notes after the results.", "structure": {"origin_choice": 2, "cell": {"a": 4.474, "c": 8.722}, "sites": [["Sr", "2c", 0.25, 0.25, 0.3446], ["Zr", "2a", 0.75, 0.25, 0], ["Sb", "2c", 0.25, 0.25, 0.7599]], "relaxed_in": "r²SCAN+rVV10", "starting_structure": "a calculated one from the Alexandria database"}, "values": {"plasma_frequency_eV": 2.11, "rms_fermi_velocity_1e5_m_per_s": 3.82, "resistivity_times_mean_free_path_1e-16_ohm_m2": 45.6, "lowest_plasma_frequency_eV": 0.55, "highest_plasma_frequency_eV": 2.56, "resistivity_times_mean_free_path_along_best_axis_1e-16_ohm_m2": 31.2, "resistivity_times_mean_free_path_along_worst_axis_1e-16_ohm_m2": 620}, "ground_state": {"method": "r²SCAN+rVV10", "program": "dft", "energy_above_hull_meV_per_atom": 87, "magnetic_order": "antiferromagnetic", "kind_of_order_is_decided_in_this_method": false}, "notes_on_the_results": {"notes": ["The plasma frequency is 2.56 eV in the ab plane and 0.55 along c, with a root mean square of 2.11. On their own k-mesh, these sums have 0.34 states per eV and atom at the Fermi level.", "The resistivity times λ is 31.2 × 10⁻¹⁶ Ω m² in the ab plane and 620 along c, with a harmonic mean of 45.6.", "The remaining notes are on the crystal's structure and ground state.", "The magnetic order is undecided, since the lowest states are too close to rank with confidence. Only some starts reach its moments, and DFT often gives such a metal moments that the real one lacks, so this one's may not be real."]}, "run_times": {"this_property": ["r²SCAN+rVV10 single point with band energies, 8 runs (12 atoms, 256 k-points, spin-polarised): from 53 s (bands at 72 k-points) to 2.3 min (bands at 610 k-points) on 16 vCPUs, summing to 12 min.", "BoltzTraP2, band interpolation and Boltzmann transport, 4 runs (12 atoms): from 3 s (10 bands, 462 irreducible k-points) to 8 s (10 bands, 1,220 irreducible k-points) on 4 vCPUs (AMD EPYC), summing to 19 s.", "Together these used 3.1 vCPU-hours."]}}